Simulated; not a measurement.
{"formula": "RbScHBP2O9", "space_group": "P-1", "property": "electronic permittivity and Born charges", "method": {"name": "HSE06 perturbation theory, with the ions held, on the structure from r²SCAN", "program": "dft", "known_error": "In our tests of HSE06 on 19 crystals without moments, the electronic permittivity was typically 2% from the measured one, and at worst 35% too low, but no tested crystal was molecular or hydrogen-bonded."}, "notes": ["The indices and the reflectance, at normal incidence, hold well below the gap and above the vibrations, and the polarisability is by Clausius and Mossotti's relation. A single permittivity is a mean over directions, and the single index and the reflectance follow from the mean electronic permittivity. The principal indices are listed lowest first, and the birefringence is their spread.", "Tensors have x along a and y in the plane of a and b, and a Born tensor is that of the atom at its site's listed position, with a row for each direction of the field. An element's sites are numbered in the structure's order.", "The structure's stability wasn't tested in HSE06.", "The remaining notes are on the crystal's structure and ground state.", "The gap in r²SCAN is typically 20 to 30% too narrow, by our tests."], "structure": {"cell": {"a": 5.34, "b": 8.437, "c": 8.39, "alpha": 87.62, "beta": 80.13, "gamma": 86.71}, "sites": [["Rb", "2i", 0.2231, 0.324, 0.1215], ["Sc", "2i", 0.2178, 0.8072, 0.2005], ["H", "2i", 0.0928, 0.8713, 0.5213], ["B", "2i", 0.3862, 0.7248, 0.5633], ["P", "2i", 0.2883, 0.9403, 0.8049], ["P", "2i", 0.3103, 0.4187, 0.6969], ["O", "2i", 0.042, 0.9987, 0.7445], ["O", "2i", 0.0664, 0.3556, 0.7912], ["O", "2i", 0.2151, 0.799, 0.4589], ["O", "2i", 0.2241, 0.8289, 0.954], ["O", "2i", 0.2486, 0.5982, 0.6649], ["O", "2i", 0.3777, 0.338, 0.531], ["O", "2i", 0.4488, 0.0733, 0.8381], ["O", "2i", 0.458, 0.8415, 0.6686], ["O", "2i", 0.468, 0.6029, 0.2101]], "relaxed_in": "r²SCAN", "starting_structure": "a measured one from the Crystallography Open Database"}, "values": {"electronic_permittivity": 2.57, "refractive_index": 1.6, "principal_refractive_indices": [1.589, 1.605, 1.611], "birefringence": 0.022, "reflectance_below_the_gap": 0.054, "electronic_polarisability_Å3_per_formula_unit": 15.2, "electronic_permittivity_tensor": [[2.59, -0.02, 0], [-0.02, 2.55, -0.03], [0, -0.03, 2.56]], "born_charges_e": [{"site": "Rb", "mean": 1.27, "tensor": [[1.3, 0.01, 0.01], [0, 1.26, 0.13], [0.01, 0.1, 1.24]]}, {"site": "Sc", "mean": 3.89, "tensor": [[4.39, -0.12, -0.04], [0.17, 3.58, -0.36], [0.14, -0.44, 3.69]]}, {"site": "H", "mean": 0.49, "tensor": [[0.41, 0, 0.06], [-0.01, 0.48, 0.11], [0, 0.16, 0.59]]}, {"site": "B", "mean": 2.64, "tensor": [[2.04, -0.22, -0.02], [0.11, 2.95, -0.09], [-0.04, 0.29, 2.94]]}, {"site": "P1", "mean": 3.72, "tensor": [[3.74, 0.35, 0.41], [-0.17, 3.7, 0.19], [-0.22, -0.28, 3.74]]}, {"site": "P2", "mean": 3.69, "tensor": [[3.78, 0.01, -0.46], [-0.23, 3.77, -0.54], [-0.07, -0.19, 3.51]]}, {"site": "O1", "mean": -1.84, "tensor": [[-2.39, 0.81, -0.21], [0.77, -1.79, -0.08], [-0.22, 0.03, -1.33]]}, {"site": "O2", "mean": -1.83, "tensor": [[-2.51, -0.78, 0.53], [-0.73, -1.65, 0.32], [0.54, 0.3, -1.34]]}, {"site": "O3", "mean": -1.41, "tensor": [[-1.21, 0.26, -0.44], [0.3, -1.1, 0.29], [-0.46, 0.12, -1.91]]}, {"site": "O4", "mean": -1.88, "tensor": [[-1.29, -0.08, -0.1], [-0.05, -1.44, 0.54], [0, 0.68, -2.91]]}, {"site": "O5", "mean": -1.77, "tensor": [[-1.14, -0.04, 0.25], [-0.08, -2.8, 0.7], [0.27, 0.53, -1.37]]}, {"site": "O6", "mean": -1.63, "tensor": [[-1.33, 0.32, 0.56], [0.28, -1.32, -0.45], [0.57, -0.64, -2.23]]}, {"site": "O7", "mean": -1.82, "tensor": [[-2.38, -1.03, -0.05], [-0.97, -1.96, -0.04], [0.02, 0.06, -1.11]]}, {"site": "O8", "mean": -1.75, "tensor": [[-1.19, 0.02, -0.07], [0.07, -1.97, -0.94], [0.02, -0.93, -2.1]]}, {"site": "O9", "mean": -1.77, "tensor": [[-2.22, 0.49, -0.4], [0.54, -1.7, 0.21], [-0.53, 0.2, -1.4]]}]}, "ground_state": {"method": "r²SCAN", "program": "dft", "energy_above_hull_meV_per_atom": 0, "magnetic_order": "none"}, "run_times": {"this_property": ["HSE06 single point (30 atoms, 8 k-points): 17 s on 16 vCPUs (AMD EPYC).", "HSE06 DFPT permittivity and Born charges with their ground state (30 atoms, 8 k-points, further k-points of its own for the field's response): 66 s on 16 vCPUs (AMD EPYC).", "Together these used 22 vCPU-minutes."]}}